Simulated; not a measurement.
{"step": "CCHC* → CHC* + C*", "covered_by": "C*, 4 in the cell, or 4.0 a nm²", "face": "Rh(111)", "about": "Part of a network of reactions for the thermal atomic layer deposition of Rh on itself. The slab was cut from the crystal at rev-vdW-DF2's lattice (a = 3.811 Å), and is 6.6 Å thick, with its lowest 50% of atoms held. In rev-vdW-DF2's tests of this slab with Cl, CO and an adatom, a finer k-mesh than the energies' moved an energy of adsorption by up to 0.01 eV (0.6%), a wider cell (where the site was the same) by 0.04 eV (2.1%), and more held layers by 0.06 eV (3.0%), where the percentages are of those energies' mean size. The clean slab has no moment in rev-vdW-DF2, but r²SCAN+rVV10 has a magnetic state that is 3 meV an atom lower, which isn't used.", "method": "Plane-wave PAW DFT in our DFT code. rev-vdW-DF2 made the structures and vibrations, from starts that learned potentials proposed, and r²SCAN+rVV10, optB88-vdW and RPBE are single points on those structures. optB88-vdW is close kin to rev-vdW-DF2, so their agreement shows little. RPBE has no dispersion, so it binds large fragments too weakly, to the slab and to each other. A star marks what is adsorbed. Energies are electronic, with no zero-point energy unless they say so. PET-MAD ran with D3 dispersion. The slab is Rh64, with its lowest 32 atoms held, in a cell of 1.01 nm² by 22.5 Å, with a dipole correction. Its k-mesh is 2×2 shifted for structures and 3×3 shifted for energies, which are extrapolated from a Gaussian smearing of 0.2 eV. Each energy had a search for lower electronic states. rev-vdW-DF2's also tested for a magnet, and the other methods have spin only where it found one. In a bond or a structure the slab's atoms are marked (s) and the layer's (l), and z is from the slab's highest atom under the layer alone. Atoms count as bonded within 1.22 times the sum of their covalent radii plus 0.1 Å, and hollows of different stacking aren't told apart. Wavenumbers are with the slab held still, so by the reduced mass the stretch of a bond to one of its atoms is too low, by up to about half where that atom is much the lighter. The layer is held still too, so the stretch of a heavy atom's bond to one of its light atoms can be several times too low. The layer's copies are spectators, and whatever the equation names is added to them. Every structure has that same count, which stay whole on the slab but are arranged anew, and its energy is taken against the layer alone, as its own search arranged it, which needn't be the lowest way. What is added can squeeze the spectators into the rest of a small cell, which can cost more than on a wide face at this coverage. Only a metal atom that is added, bare or in a complex, may bond to spectators, and not if one of its ligands is their like. Any other bond to one counts as another species, and so as another step. Whether such a layer would form, or last at a process's temperature, isn't tested here. Each reactant and product is at its lowest found, in a cell of its own with the whole layer.", "the_layer_alone_in_rev-vdW-DF2": {"copies_by_their_bonds": {"C to 3 Rh": 4}}, "search": "The learned potential PET-MAD began 18 scans and 40 guesses with the bonds half made, tried tops in 64 further arrangements of the spectators, and refined the lowest. DFT tried 3 of its lowest paths, and a lower one may exist. Moves between sites, of the spectators too, are taken to be faster than the step.", "known_errors": ["Against 15 barriers of small molecules on Ru, Rh, Ir and NiAl, derived from measurements (three are those of functionals that match molecular beams, one of them RPBE), the mean absolute error was 0.41 eV (46% of the mean size) in rev-vdW-DF2, 0.50 (55%) in r²SCAN+rVV10, 0.35 (39%) in optB88-vdW and 0.16 (18%) in RPBE. On average rev-vdW-DF2 put the 7 from the gas 0.56 eV (77%) too low, the 5 splittings on the surface 0.29 eV (31%) too low and the 3 recombinations 0.28 eV (22%) too high. In rev-vdW-DF2, 29 differences between them of over 0.2 eV (0.87 on average) were 58% off, and 86% had the right sign. So rev-vdW-DF2 missed our pass mark (0.2 eV and 25%, with differences under 50% off and 85% right in sign). RPBE met it. Trends between faces are barely tested. No measured case had a halogen, a precursor or a large ligand, or was on Mo or a silicide.", "That check is of clean faces. Among spectators only two values were checked, water's binding among O on Ru and CO's barrier to burning among O on Rh (with 0.44 of a layer, against the measured 0.5), and the mean absolute error was 0.18 eV (20% of the mean size) in rev-vdW-DF2, 0.33 (37%) in r²SCAN+rVV10, 0.18 (21%) in optB88-vdW and 0.27 (30%) in RPBE. These are too few for a pass.", "A lower arrangement may exist. A fragment that is no step's reactant has seldom had such a start.", "Of 161 random states and tops on covered faces, a search twice as long from another seed found one lower by over 0.1 eV for 29 (18%), by 1.12 eV at most, and only a higher one for 25. It found one for 1 of the 2 that had none.", "In 14 random cases with no spin in the narrower cells, VASP's r²SCAN+rVV10 gave the saddles' heights over their two ends within 0.008 eV of this program's on average (1.0% of their mean size), and 0.04 eV at worst."], "outcome": "The top is a saddle that was converged on DFT's forces, with a negative curvature along its mode. DFT relaxations from its two sides gave the structures before and after it. Those could stop at 0.05 eV/Å, so either may be a shelf and no true minimum.", "top_above_the_reactants_eV": {"covered": {"rev-vdW-DF2": 1.44, "r²SCAN+rVV10": 1.47, "optB88-vdW": 1.44, "RPBE": 1.49, "range": "0.05 eV, 3% of their mean size (0.03 eV without RPBE)"}, "clean": {"rev-vdW-DF2": 1.13, "r²SCAN+rVV10": 1.13, "optB88-vdW": 1.13, "RPBE": 1.18}}, "top_above_the_products_eV": {"covered": {"rev-vdW-DF2": 0.87, "r²SCAN+rVV10": 0.99, "optB88-vdW": 0.84, "RPBE": 0.84, "range": "0.15 eV, 17% of their mean size (0.15 eV without RPBE)"}, "clean": {"rev-vdW-DF2": 1.15, "r²SCAN+rVV10": 1.31, "optB88-vdW": 1.09, "RPBE": 1.11}}, "reaction_energy_eV": {"covered": {"rev-vdW-DF2": 0.57, "r²SCAN+rVV10": 0.48, "optB88-vdW": 0.6, "RPBE": 0.65, "range": "0.17 eV, 30% of their mean size (0.12 eV without RPBE)", "signs": "agree"}, "clean": {"rev-vdW-DF2": -0.02, "r²SCAN+rVV10": -0.18, "optB88-vdW": 0.04, "RPBE": 0.07}}, "rise_of_the_top_from_the_clean_face_eV": {"rev-vdW-DF2": 0.88, "r²SCAN+rVV10": 0.98, "optB88-vdW": 0.84, "RPBE": 0.83, "range": "0.15 eV, 17% of their mean size (0.14 eV without RPBE)", "signs": "agree"}, "rates": {"about": "By transition-state theory, at kT/h over the highest in free energy of the top and the two sides, with no tunnelling, diffusion or count of equivalent paths. Where two fragments meet, a constant is per site, and is to be multiplied by both coverages. The adsorbate's atoms vibrate harmonically on a rigid slab, with imaginary modes and those under 50 cm⁻¹ raised to that, which understates the entropy of what is loosely bound. They leave out the layer's own vibrations and the entropy of its arrangements.", "°C": [200, 300, 400], "forward": {"rev-vdW-DF2_zero_point_change_to_the_top_eV": -0.1, "rev-vdW-DF2_prefactor_over_the_top_at_300_°C_per_s": "2.3e+13", "log10_rate_constant_per_s": {"rev-vdW-DF2": [-1.0, 1.6, 3.5], "r²SCAN+rVV10": [-1.3, 1.3, 3.2], "optB88-vdW": [-1.0, 1.6, 3.4], "RPBE": [-1.5, 1.2, 3.1], "range": [0.5, 0.4, 0.4], "range_without_RPBE": [0.3, 0.3, 0.3]}}, "backward": {"rev-vdW-DF2_zero_point_change_to_the_top_eV": -0.03, "rev-vdW-DF2_prefactor_over_the_top_at_300_°C_per_s": "6.5e+12", "log10_rate_constant_per_s": {"rev-vdW-DF2": [3.8, 5.4, 6.6], "r²SCAN+rVV10": [2.5, 4.4, 5.6], "optB88-vdW": [4.1, 5.6, 6.7], "RPBE": [4.1, 5.7, 6.7], "range": [1.6, 1.3, 1.1], "range_without_RPBE": [1.6, 1.2, 1.1]}}}, "in_rev-vdW-DF2": {"apart": {"CCHC*": "C to 3 Rh (×2); C to 1 Rh", "C*": "C to 3 Rh", "CHC*": "C to 3 Rh; C to 2 Rh"}, "along_the_path": {"before": {"eV_against_the_top_on_the_structures_mesh": -1.22, "parting_C2–C4_Å": 1.45, "bonded": "C to 3 Rh (×2); C to 1 Rh"}, "top": {"eV_against_the_top_on_the_structures_mesh": 0.0, "parting_C2–C4_Å": 2.19, "bonded": "C to 3 Rh (×2); C to 1 Rh"}, "after": {"eV_against_the_top_on_the_structures_mesh": -0.67, "parting_C2–C4_Å": 3.21, "bonded": "C to 3 Rh (×2); C to 2 Rh"}}, "at_the_top": {"bonds_to_the_slab_Å": {"C1–Rh(s)": [1.98, 2.02, 2.18], "C2–Rh(s)": [2.1], "C4–Rh(s)": [1.88, 1.88, 2.02]}, "own_bonds_Å": {"C1–C2": 1.33, "C2–H3": 1.08}, "bader_charge_e": -0.61, "bader_charges_e": {"C1": -0.26, "C2": -0.17, "H3": 0.17, "C4": -0.35}, "work_function_eV": {"the_layer_alone": 5.79, "with_it": 5.46}, "wavenumbers_cm-1": "285i 242 314 361 371 459 483 539 598 834 1400 3202", "to_the_nearest_spectators_Å": ["C4–C(l) 4.21", "C4–C(l) 4.42", "C1–C(l) 4.54"], "structure_Å": "C1 0.00 0.00 1.32; C2 -0.96 -0.59 2.03; H3 -1.26 -1.00 2.99; C4 -2.87 -0.05 1.11; Rh(s) -1.45 -0.97 0.02; Rh(s) 1.23 -0.90 0.00; Rh(s) -0.08 1.48 0.00; Rh(s) -4.15 -0.88 0.01; Rh(s) -2.78 1.46 -0.01; C(l) -4.03 -4.10 1.14; C(l) -2.83 4.37 1.03; C(l) 3.94 2.23 1.00"}}, "run_times": ["a search for a fragment's layers with the learned potential PET-MAD (78 atoms): 1,250 s on 16 vCPUs (AMD EPYC).", "anneals by molecular dynamics, and relaxations with a learned potential, and not DFT (68 atoms): 136 s on one shared H100.", "relaxations with a learned potential, and not DFT (68 atoms): 1 s on one shared H100.", "rev-vdW-DF2 relaxation of a slab in our DFT code, 5 runs (68 atoms): 26 to 57 s each on 16 vCPUs (AMD EPYC).", "rev-vdW-DF2 single point on a slab in our DFT code, with a search for lower electronic states, 3 runs (68 to 72 atoms): 28 to 380 s each on 16 vCPUs (AMD EPYC, Intel Xeon).", "a search for a fragment's poses with the learned potential PET-MAD (68 atoms): 337 s on 16 vCPUs (AMD EPYC).", "a search for a step's saddles with the learned potential PET-MAD, 2 runs (68 to 72 atoms): 626 to 717 s each on 16 vCPUs (AMD EPYC).", "a search for a fragment's poses among spectators with the learned potential PET-MAD (72 atoms): 134 s on 16 vCPUs (Intel Xeon).", "rev-vdW-DF2 search for a saddle and its ends in our DFT code, with the learned potential PET-MAD choosing the steps (72 atoms): 516 s on 16 vCPUs (AMD EPYC).", "r²SCAN+rVV10 single point on a slab in our DFT code, with a search for lower electronic states, 2 runs (68 to 72 atoms): 116 to 215 s each on 16 vCPUs (AMD EPYC, Intel Xeon).", "optB88-vdW single point on a slab in our DFT code, with a search for lower electronic states, 2 runs (68 to 72 atoms): 45 to 49 s each on 16 vCPUs (AMD EPYC).", "RPBE single point on a slab in our DFT code, with a search for lower electronic states, 2 runs (68 to 72 atoms): 29 to 71 s each on 16 vCPUs (AMD EPYC, Intel Xeon).", "rev-vdW-DF2 force constants of an adsorbate by finite differences in our DFT code (72 atoms): 504 s on 16 vCPUs (Intel Xeon)."]}